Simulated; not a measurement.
{"formula": "Ba2AuZn5", "space_group": "Cmcm", "property": "optical response and colour of a metal", "method": {"name": "r²SCAN", "program": "dft", "known_error": "In our tests on 21 metals, its reflectance near 633 nm missed the measured one by 4 percentage points in the median, but by 19 to 28 in copper, TiN and AuAl₂, and in an earlier test by 38 in VN."}, "notes": ["The spectrum is that of independent particles, without local fields or spin–orbit coupling. The free electrons' damping isn't calculated, but taken as 0.1 eV. The transitions between bands are smeared by 0.1 eV, and their lifetimes, which would smooth peaks and dips, are left out.", "A reflectance is a flat surface's at normal incidence, and the colour is that of its mirror reflection in daylight. They and ε are means over polarisations. The film is free-standing and has that mean ε, and the sunlight is AM1.5G. The sphere is far smaller than the wavelength, and a value for a range is a mean over photon energy. The dip is the lowest clear local minimum from 390 to 750 nm, and its place is only rough.", "The lowest plasmon is taken as the first energy at which ε₁ rises through zero with an ε₂ under 2, or under 5 if that zero is sharp. The strongest peak of energy loss can lie far higher. Over 8 eV ε₁ often grazes zero, so the plasmon can be many eV wide, and another zero could have counted. Its energy hasn't been tested against measurement."], "values": {"unscreened_plasma_energy_of_free_electrons_eV": 2.97, "least_unscreened_plasma_energy_over_polarisations_eV": 2.26, "polarisation_of_plasmon_and_onset": "along a", "lowest_plasmon_eV": 9.68, "interband_onset_eV": null, "reflectance_percent": {"450 nm": 55, "550 nm": 66, "633 nm": 71, "650 nm": 71}, "permittivity_at_633_nm": {"ε1": -13, "ε2": 15}, "dip_in_reflectance": {"wavelength_nm": 410, "reflectance_percent": 51}, "interband_ε2": {"0.5 eV": 106, "0.75 eV": 68, "1 eV": 50, "1.25 eV": 38, "1.5 eV": 27, "2 eV": 14, "3 eV": 8.2, "5 eV": 4.5}, "plasmonic_quality_−ε1/ε2_at_633_nm": 0.91, "colour_CIELAB": {"L*": 85, "a*": -1, "b*": 10, "C*": 10}, "sunlight_absorbed_by_an_opaque_piece_percent": 32, "daylight_through_a_10_nm_film_percent": 32, "width_of_hyperbolic_range_eV": 0.0, "absorption_of_a_small_sphere_in_water_um2_per_um3": {"400 to 700 nm": 24, "700 to 1350 nm": 3.9}, "mean_interband_ε2_from_800_to_2500_nm": 54}, "structure": {"cell": {"a": 4.573, "b": 17.2, "c": 9.598}, "sites": [["Ba", "4a", 0, 0, 0], ["Ba", "4c", 0, 0.1903, 0.25], ["Au", "4c", 0, 0.5499, 0.25], ["Zn", "4c", 0, 0.3936, 0.25], ["Zn", "8f", 0, 0.1849, 0.6182], ["Zn", "8f", 0, 0.3387, 0.5024]], "relaxed_in": "r²SCAN", "starting_structure": "a calculated one from the Alexandria database"}, "ground_state": {"method": "r²SCAN", "program": "dft", "energy_above_hull_meV_per_atom": 78, "magnetic_order": "none"}, "notes_on_the_results": {"notes": ["The free electrons' plasma energy is 2.97 eV (3.5 along a, 2.3 along b and 3.0 along c). The plasmon is given for light polarised along a, where the crystal conducts best. With the transitions between bands, the lowest plasmon lies at 9.68 eV, where that polarisation's ε₁ rises through zero and ε₂, with the free electrons' part, is 1.2.", "For light polarised along a, the ε₂ of the transitions between bands is already over 1 at 0.3 eV, the lowest energy that is looked at, so no onset is given. A clear window, in which it stays under 1 just above the plasmon, is looked for only where the plasmon lies under 5 eV.", "At 633 nm, depending on the polarisation, it reflects 69% along a, 69% along b and 74% along c, a contrast of 5 points.", "The absorption of a small sphere of it in water has no strong, clear peak between 0.5 and 5 eV, but rises to 112 μm² per μm³ by 5 eV. The sphere's plasmon needs ε₁ near −3.5 and a small ε₂.", "From 0.3 eV, the lowest energy that is looked at, to 0.66 eV, ε₁ is negative for one polarisation and positive for another. But to count as hyperbolic it has to be larger in size than ε₂ in both, and no such range is 0.05 eV wide. Within that stretch it comes nearest at 0.48 eV, where ε is −36 + 112i along a, 18 + 100i along b and −6.7 + 135i along c."]}, "run_times": {"this_property": ["r²SCAN single point with independent-particle optics (16 atoms, 192 k-points, 96-point k-mesh for the optics, 227 bands, k·p interpolation between the k-points): 48 s on 16 vCPUs (AMD EPYC)."]}}